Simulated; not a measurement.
{"title": "H₂O breaking the Si–Si back bond of (*Si)₃SiF, on Si(111), with one F on each top Si atom", "sort": "cleavage of a back bond", "process": "chemical etching, by neutral molecules or atoms in a vacuum, with no ions, light or solvent", "equation": "(*Si)₃SiF + H₂O(g) → (*Si)₂SiF(OH) + *SiH", "notation": "A star marks an atom that is bound to the rest of the solid, a dot a dangling bond, and (g) one molecule or atom in the gas.", "surface": "Si(111), with one F on each top Si atom.", "molecules": ["H₂O, water"], "series": [{"series": "A molecule breaks one of a surface atom's bonds (the proton's relay: none; the surface: Si(111), with one F on each top Si atom; the site: 1; the bond: to *Si (a back bond); the atom's end groups: F; the atom's bonds to the solid: 3)", "what_changes": "the etchant", "here": "H₂O"}, {"series": "A molecule breaks one of a surface atom's bonds (the etchant: H₂O; the proton's relay: none; the atom's end groups: F; the atom's bonds to the solid: 3; the kind of bond: one to the solid)", "what_changes": "the surface and its site, and where an atom has unlike bonds the one that breaks", "here": "Si(111), with one F on each top Si atom; site 1; (*Si)₃SiF; bond to *Si (a back bond)"}, {"series": "A molecule breaks one of a surface atom's bonds (the etchant: H₂O; the proton's relay: none; the surface: Si(111), with one F on each top Si atom; the site: 1; the atom's end groups at first: F; the kind of bond: one to the solid; the earlier steps' gas: F₂)", "what_changes": "the number of earlier steps on that atom", "here": "0, (*Si)₃SiF, bond to *Si (a back bond)"}, {"series": "A molecule breaks one of a surface atom's bonds (the etchant: H₂O; the proton's relay: none; the surface: Si(111), with one X on each top Si atom; the site: 1; the bond: to *Si (a back bond); the atom's end groups: X; the atom's bonds to the solid: 3)", "what_changes": "the halogen X", "here": "F"}], "method": {"slab": "The slab was cut from the bulk crystal, with 3 bilayers and an H-capped back. The lowest bilayer and its H are held. For this record DFT relaxed all but the 27 held atoms of the slab's 72 (Si₅₄H₉F₉), in a periodic cell of 11.53 by 11.53 Å at 120° (1.15 nm²) that is 25 Å high. The cell's sides and the held atoms' places were set beforehand, with our DFT code, another plane-wave PAW code.", "dft": "Plane-wave PAW DFT in VASP 6.6.1, with a cutoff of 500 eV, a 2×2 mesh of k-points shifted from Γ by 0.5 and 0.5 of a step, Gaussian smearing of 0.01 eV and a dipole correction. Each gas is one molecule in a box, at the same cutoff. The PAW datasets are VASP's F_GW_new, H_GW, O_GW_new and Si, whose projectors are applied in real space on slabs. Structures were converged on r²SCAN+rVV10's own forces, to 0.03 eV/Å unless a doubt says otherwise, by our optimiser, in which a learned potential only chooses the next point. Each energy is then a single point from a fresh start, with its total moment held at a whole number. Where a closed shell on a slab had orbitals that polarise easily, or a narrow gap, a start with opposed moments was tried too, and a triplet if that won, if the gap was narrow or, in r²SCAN+rVV10, if one atom had filled and empty levels close together. A molecule with a small gap was tried at other total moments. Other methods began from r²SCAN+rVV10's moments, and on a slab kept an open shell's total. The lowest state is given, and that search can miss a lower one. The values in HSE06-D3(BJ), rev-vdW-DF2 and RPBE are such single points on r²SCAN+rVV10's structures, and not those methods' own minima or saddles. RPBE has no dispersion term, so can put a state that dispersion binds, as it does a large adsorbed molecule, far too high. Short launches in RPBE start each run, seed its spins, and print the charges of r²SCAN+rVV10's orbitals, which they then hold still. Their energies and forces, of which VASP can warn, aren't used. HSE06's exact exchange is on VASP's coarser grid (PRECFOCK = Fast), which by an estimate puts about 1% of such cases off by 0.02 to 0.05 eV, or over 10% of a small value.", "search": "Paths were searched with the potential PET-MAD (PET-MAD-S 1.6, learned from r²SCAN without spin), with D3(BJ) added. From 3 choices of reacting atoms it relaxed 102 poses with the bonds half made, tried to climb from 8 of them to saddles, and drove the bonds from 10 other starts, and found 18 paths, repeats included. 2 of the lowest paths were then tried in DFT. The record gives one that runs downhill from the gas if there is one, and otherwise the lowest, preferring those without side reactions. Each saddle has a negative curvature in DFT, and was followed down on both sides. A lower path, or another reaction altogether, may exist. Any barrier between the gas and the path's start wasn't searched for in DFT. Beside those counts, a second search from 27 new starts, with another learned potential, offered DFT one further path. The path that is given came from it. The lowest product was also sought by a second search, from new starts.", "clusters": "A value “on a cluster” is the slab's in HSE06-D3(BJ), plus the named method's less HSE06-D3(BJ)'s on H17FOSi7, which is cut from each structure around the reacting atoms, with H on its 15 cut bonds. A gas is its own cluster. Those runs are PySCF's, all-electron and scalar-relativistic (X2C), with density fitting and no counterpoise correction. The functionals are in x2c-TZVPPall with added diffuse functions, and the VV10 and rVV10 terms are evaluated on densities that were converged without them. CCSD(T) is on restricted Hartree–Fock orbitals in x2c-TZVPPall, with a frozen core, and without the empty natural orbitals that MP2 and HSE06 hardly fill. MP2 adds those orbitals and the step to x2c-QZVPPall with diffuse functions, without extrapolating. Whatever the cluster leaves out, such as most of a molecule's binding by dispersion, stays the hybrid's. As a test of the cut, the change from r²SCAN+rVV10 to HSE06-D3(BJ) in the barrier differs by 0.02 eV between cluster and slab, or 1% of that value. In six steps of deposition, ωB97M-V's values on a cluster lay a mean 0.07 eV (6%) from its values on the whole slab in our DFT code, mostly binding more, and 0.19 eV (25%) for one adsorption.", "zero_point_terms": "They are harmonic, from the vibrations of 11 atoms at and around the reacting bonds, with all the others held. DFT's are from central differences of 0.03 Å, which soften the turning of an X–H, so that a free H₂'s or HF's reads up to about 200i cm⁻¹. "}, "known_errors": ["Where 17 saddles from the same search were set against experiments, mostly for small molecules on silicon and metals, r²SCAN+rVV10's energy from the gas was off by 0.38 eV on average (70% of their mean size), and too low in 16. Against seven measured activation energies of eliminations from silanes, halodisilanes and germanes in the gas, r²SCAN+rVV10 with zero-point terms was off by 0.18 eV on average (8%), and missed our mark on the changes between like reactions (0.28 eV off, or about 100% of their mean size). On those molecules ωB97M-V (7%) and CCSD(T) (5%) met our marks. The highest step of one atom's removal didn't predict the measured activation energies of eight whole etches of Si and SiO₂, and missed our mark. Three of those, all by halogens or their atoms, had a stage for which no path to a stable product was found, and the other five were off by 0.8 eV on average (about 80%). These checks, and any counts of repeated searches, are from calculations in our DFT code, another code. The quickest 26 of 28 steps that were searched afresh in both codes had the same sort of outcome, though in one a search found only a part of the path. Their r²SCAN+rVV10 barriers and other energies differed by a mean 0.018 eV (under 2%), and by at most 0.05 eV but for two reaction energies (0.13 and 0.28 eV), whose searches probably found different products. The other 2 weren't compared.", "In a random 44 steps with a whole barrier, a harder search from another seed moved that by a mean 0.04 eV (3%), and lowered no highest saddle by over 0.05 eV, but in two it found only a barrier 0.3 or 0.5 eV (5 or 48%) higher. Of eight with a partial or stray path, it lowered one by 1.05 eV (75% of those barriers' mean). Of 11 with no barrier, it gave a saddle in one. ", "Energies are electronic ones, extrapolated to no smearing, with no zero-point, thermal or entropy terms and no spin–orbit coupling. They hold for this slab and coverage, and the slab's size wasn't varied for this case."], "doubts": ["The full, ordered layer is an idealised ending."], "reacting_bonds": {"mechanism_searched": "The reacting Si atom gains OH, and the Si atom from which it parts gains H.", "site_and_mechanism": "directly", "bonds_to_form": ["Si46–O73", "Si43–H74"], "bonds_to_break": ["O73–H74", "Si46–Si43"]}, "outcome": "One saddle was found on the path.", "values": [{"quantity": "barrier", "definition": "The energy of the saddle less that of the path's start.", "eV": {"r²SCAN+rVV10": 1.42, "CCSD(T) on a cluster": 1.69, "HSE06-D3(BJ)": 1.52, "rev-vdW-DF2": 1.41, "RPBE": 1.53, "ωB97M-V on a cluster": 1.59}, "agreement": "The slab's 3 methods with dispersion span 0.11 eV, or 8% of r²SCAN+rVV10's value.", "zero_point_term_to_add_eV": {"r²SCAN+rVV10": -0.12}}, {"quantity": "saddle's energy from the gas", "definition": "The energy of the saddle less that of the reactants apart. It's negative where the saddle lies below the gas's level.", "eV": {"r²SCAN+rVV10": 1.13, "CCSD(T) on a cluster": 1.5, "HSE06-D3(BJ)": 1.34, "rev-vdW-DF2": 1.19, "RPBE": 1.8, "ωB97M-V on a cluster": 1.36}, "agreement": "The slab's 3 methods with dispersion agree on the sign, and span 0.21 eV, or 19% of r²SCAN+rVV10's value. RPBE, without dispersion, has the same sign as r²SCAN+rVV10.", "zero_point_term_to_add_eV": {"r²SCAN+rVV10": -0.06}}, {"quantity": "reverse barrier", "definition": "The energy of the saddle less that of the path's end.", "eV": {"r²SCAN+rVV10": 1.49, "CCSD(T) on a cluster": 1.74, "HSE06-D3(BJ)": 1.5, "rev-vdW-DF2": 1.42, "RPBE": 1.43, "ωB97M-V on a cluster": 1.71}, "agreement": "The slab's 3 methods with dispersion span 0.08 eV, or 5% of r²SCAN+rVV10's value.", "zero_point_term_to_add_eV": {"r²SCAN+rVV10": -0.08}}, {"quantity": "largest rise", "definition": "Each method's own largest rise from one state to a later one, between the reactants and the products, among the states that it calculated. In r²SCAN+rVV10 it's from the path's start to the saddle.", "eV": {"r²SCAN+rVV10": 1.42, "CCSD(T) on a cluster": 1.69, "HSE06-D3(BJ)": 1.52, "rev-vdW-DF2": 1.41, "RPBE": 1.8, "ωB97M-V on a cluster": 1.59}, "agreement": "The slab's 3 methods with dispersion span 0.11 eV, or 8% of r²SCAN+rVV10's value.", "zero_point_term_to_add_eV": {"r²SCAN+rVV10": -0.12}}, {"quantity": "adsorption energy", "definition": "The energy of the path's start less that of the reactants apart. It's negative where the gas binds, before it reacts. Only places near the reacting sites were searched.", "eV": {"r²SCAN+rVV10": -0.29, "CCSD(T) on a cluster": -0.19, "HSE06-D3(BJ)": -0.18, "rev-vdW-DF2": -0.22, "RPBE": 0.26, "ωB97M-V on a cluster": -0.23}, "agreement": "The slab's 3 methods with dispersion agree on the sign, and span 0.11 eV, or 38% of r²SCAN+rVV10's value. RPBE, without dispersion, has the opposite sign to r²SCAN+rVV10.", "zero_point_term_to_add_eV": {"r²SCAN+rVV10": 0.06}}, {"quantity": "reaction energy", "definition": "The energy of the path's end less that of the reactants apart. It's negative where the step releases energy. The product is the minimum in which this path ends, and may not be the lowest.", "eV": {"r²SCAN+rVV10": -0.36, "CCSD(T) on a cluster": -0.24, "HSE06-D3(BJ)": -0.16, "rev-vdW-DF2": -0.23, "RPBE": 0.37, "ωB97M-V on a cluster": -0.35}, "agreement": "The slab's 3 methods with dispersion agree on the sign, and span 0.20 eV, or 56% of r²SCAN+rVV10's value. RPBE, without dispersion, has the opposite sign to r²SCAN+rVV10.", "zero_point_term_to_add_eV": {"r²SCAN+rVV10": 0.02}}], "rate_constants": {"about": "log₁₀ of rates in s⁻¹ over one saddle at one site, by harmonic transition-state theory. Each takes its method's energies, and r²SCAN+rVV10's quantum vibrations of the atoms that the zero-point terms cover, with those under 50 cm⁻¹ raised to that. The spread is that of the methods with dispersion. It isn't the whole error, since tunnelling, other paths, anharmonic motion and the other atoms' entropy are left out. None is given where a barrier is too low for the theory, or from a molecule that the method binds by under 3kT. They haven't been checked against measurements, and aren't rates of growth or etching.", "tables": [{"of": "From the gas over the saddle. It's for a free site and an ideal gas at 1 Torr, and holds while adsorbed molecules mostly desorb again. None is given where they would mostly fill the site.", "rates": [{"celsius": 25, "log10_per_second": {"r²SCAN+rVV10": -15.7, "CCSD(T) on a cluster": -21.8, "HSE06-D3(BJ)": -19.1, "rev-vdW-DF2": -16.5, "RPBE": -26.9, "ωB97M-V on a cluster": -19.5}, "spread_in_decades": 6.1}, {"celsius": 250, "log10_per_second": {"r²SCAN+rVV10": -8.0, "CCSD(T) on a cluster": -11.5, "HSE06-D3(BJ)": -10.0, "rev-vdW-DF2": -8.5, "RPBE": -14.4, "ωB97M-V on a cluster": -10.2}, "spread_in_decades": 3.5}, {"celsius": 600, "log10_per_second": {"r²SCAN+rVV10": -3.8, "CCSD(T) on a cluster": -5.9, "HSE06-D3(BJ)": -4.9, "rev-vdW-DF2": -4.1, "RPBE": -7.6, "ωB97M-V on a cluster": -5.1}, "spread_in_decades": 2.1}]}, {"of": "From the path's start over the saddle. The molecule can desorb instead, so this doesn't rank gases by how readily they react.", "rates": [{"celsius": 25, "log10_per_second": {"r²SCAN+rVV10": -10.2, "CCSD(T) on a cluster": -14.7, "HSE06-D3(BJ)": -11.8, "rev-vdW-DF2": -9.9, "RPBE": null, "ωB97M-V on a cluster": -13.1}, "spread_in_decades": 4.8}, {"celsius": 250, "log10_per_second": {"r²SCAN+rVV10": -1.0, "CCSD(T) on a cluster": null, "HSE06-D3(BJ)": null, "rev-vdW-DF2": -0.8, "RPBE": null, "ωB97M-V on a cluster": -2.6}}, {"celsius": 600, "log10_per_second": {"r²SCAN+rVV10": 4.0, "CCSD(T) on a cluster": null, "HSE06-D3(BJ)": null, "rev-vdW-DF2": null, "RPBE": null, "ωB97M-V on a cluster": null}}]}, {"of": "Backwards from the path's end over the saddle.", "rates": [{"celsius": 25, "log10_per_second": {"r²SCAN+rVV10": -11.3, "CCSD(T) on a cluster": -15.4, "HSE06-D3(BJ)": -11.3, "rev-vdW-DF2": -10.1, "RPBE": -10.2, "ωB97M-V on a cluster": -14.9}, "spread_in_decades": 5.3}, {"celsius": 250, "log10_per_second": {"r²SCAN+rVV10": -0.9, "CCSD(T) on a cluster": -3.2, "HSE06-D3(BJ)": -0.9, "rev-vdW-DF2": -0.2, "RPBE": -0.2, "ωB97M-V on a cluster": -2.9}, "spread_in_decades": 3.0}, {"celsius": 600, "log10_per_second": {"r²SCAN+rVV10": 4.7, "CCSD(T) on a cluster": 3.3, "HSE06-D3(BJ)": 4.7, "rev-vdW-DF2": 5.1, "RPBE": 5.1, "ωB97M-V on a cluster": 3.5}, "spread_in_decades": 1.8}]}]}, "notes": ["A separate search over sites and conformers found no product of this equation alone that lies more than 0.05 eV below this path's."], "states": {"about": "All of these are r²SCAN+rVV10's, unless a key names another method. An atom's number is its place in the cell, and a bonded neighbour is any atom within about 1.3 times the sum of the covalent radii, which at a saddle can be a mere contact. Energies count from the surface before the step, with any arriving gas far away. An imaginary wavenumber is from DFT's curvature along a direction that the optimiser's model gave, so its size is roughly a lower limit. Stiff vibrations are the harmonic ones above 1300 cm⁻¹, of the atoms around the reacting bonds alone. A slab's gap and edges are those of the whole thin slab at its k-points, surface states and underside included, so they aren't the material's own. Those points omit Γ, so they can overstate even the slab's gap, and serve only to compare states. Where a molecule has no bound empty level, its LUMO is a state of its box. The dipole is the whole cell's, and is positive where its positive end is on top. Bader's charges are left out where their basins were doubtful, and on a slab with covalent bonds between like atoms, where their signs can mislead. Hirshfeld's are on another scale, and are usually several times smaller. ", "in_order": [{"state": "the surface before the step", "is": "a minimum", "lengths_Å": {"Si46–Si43": 2.34}, "bonded_neighbours_Å": {"Si43": "Si52 2.34, Si47 2.34, Si46 2.34, Si28 2.35", "Si46": "F64 1.60, Si45 2.34, Si37 2.34, Si43 2.34"}, "hirshfeld_charges_e": {"Si43": -0.02, "Si46": 0.19}, "gap_eV": {"r²SCAN+rVV10": 1.3, "HSE06-D3(BJ)": 1.74}, "band_edges_from_the_vacuum_eV": {"r²SCAN+rVV10": {"highest_filled": -6.83, "lowest_empty": -5.53}, "HSE06-D3(BJ)": {"highest_filled": -7.18, "lowest_empty": -5.44}}, "dipole_e_Å": -1.21}, {"state": "the arriving gas", "is": "a molecule of H₂O", "lengths_Å": {"O73–H74": 0.96}, "stiff_vibrations_per_cm": [1629, 3778, 3882], "bonded_neighbours_Å": {"O73": "H74 0.96, H75 0.96", "H74": "O73 0.96"}, "hirshfeld_charges_e": {"O73": -0.31, "H74": 0.15}, "homo_lumo_gap_eV": {"r²SCAN+rVV10": 7.19, "HSE06-D3(BJ)": 7.95}}, {"state": "the path's start", "is": "a minimum", "energy_eV": -0.29, "lengths_Å": {"Si46–O73": 3.0, "Si43–H74": 3.8, "O73–H74": 0.96, "Si46–Si43": 2.36}, "stiff_vibrations_per_cm": [1612, 3744, 3845], "bonded_neighbours_Å": {"Si43": "Si47 2.34, Si52 2.35, Si46 2.36, Si28 2.38", "Si46": "F64 1.61, Si37 2.33, Si45 2.35, Si43 2.36", "O73": "H75 0.96, H74 0.96", "H74": "O73 0.96"}, "hirshfeld_charges_e": {"Si43": -0.01, "Si46": 0.18, "O73": -0.25, "H74": 0.15}, "gap_eV": {"r²SCAN+rVV10": 1.31, "HSE06-D3(BJ)": 1.74}, "dipole_e_Å": -0.82}, {"state": "the saddle", "is": "a saddle", "energy_eV": 1.13, "lengths_Å": {"Si46–O73": 1.75, "Si43–H74": 1.78, "O73–H74": 1.19, "Si46–Si43": 3.13}, "angles_deg": {"H74–O73–Si46": 87, "Si43–Si46–O73": 67, "O73–H74–Si43": 164, "Si46–Si43–H74": 39}, "imaginary_wavenumber_per_cm": 945, "stiff_vibrations_per_cm": [1476, 3661], "bonded_neighbours_Å": {"Si43": "H74 1.78, Si28 2.32, Si52 2.32, Si47 2.32", "Si46": "F64 1.62, O73 1.75, Si37 2.33, Si45 2.33", "O73": "H75 0.97, H74 1.19, Si46 1.75", "H74": "O73 1.19, Si43 1.78"}, "hirshfeld_charges_e": {"Si43": -0.07, "Si46": 0.28, "O73": -0.15, "H74": 0.04}, "gap_eV": {"r²SCAN+rVV10": 1.31, "HSE06-D3(BJ)": 1.73}, "dipole_e_Å": -0.85}, {"state": "the path's end", "is": "a minimum", "energy_eV": -0.36, "lengths_Å": {"Si46–O73": 1.65, "Si43–H74": 1.5, "O73–H74": 2.32, "Si46–Si43": 3.21}, "stiff_vibrations_per_cm": [2071, 3800], "bonded_neighbours_Å": {"Si43": "H74 1.50, Si28 2.32, Si52 2.33, Si47 2.33", "Si46": "F64 1.62, O73 1.65, Si37 2.36, Si45 2.36", "O73": "H75 0.96, Si46 1.65", "H74": "Si43 1.50"}, "hirshfeld_charges_e": {"Si43": 0.06, "Si46": 0.3, "O73": -0.26, "H74": -0.09}, "gap_eV": {"r²SCAN+rVV10": 1.29, "HSE06-D3(BJ)": 1.73}, "dipole_e_Å": -0.95}]}, "structures": {"about": "Positions in Å of the reacting groups and the atoms that hold them, with the vacuum along +z. The minima and saddles are r²SCAN+rVV10's. The slab is periodic in its plane, so two bonded atoms may be printed a cell apart.", "the path's start": "Si28 1.93 5.54 11.46; Si37 5.78 5.56 13.70; Si43 1.93 5.53 13.85; Si45 3.83 2.23 13.82; Si46 3.90 4.46 14.55; Si47 1.92 7.77 14.54; Si52 -0.06 4.46 14.52; F64 4.23 4.55 16.13; O73 1.92 3.39 16.53; H74 1.16 3.66 17.06; H75 2.63 3.20 17.15", "the saddle": "Si28 1.95 5.53 11.39; Si37 5.81 5.57 13.82; Si43 1.96 5.53 13.70; Si45 3.85 2.18 13.80; Si46 4.43 4.10 14.98; Si47 1.88 7.73 14.45; Si52 0.02 4.49 14.44; F64 5.44 3.48 16.09; O73 3.36 4.78 16.18; H74 2.63 5.06 15.28; H75 3.01 4.21 16.88", "the path's end": "Si28 1.85 5.59 11.31; Si37 5.85 5.51 13.85; Si43 1.88 5.57 13.63; Si45 3.92 2.17 13.85; Si46 4.36 4.14 15.08; Si47 1.99 7.72 14.50; Si52 0.07 4.39 14.50; F64 5.34 3.57 16.24; O73 3.16 4.85 15.96; H74 3.17 4.81 13.65; H75 3.24 4.78 16.92"}, "run_times": ["search for the step's paths with the learned potential PET-MAD and D3(BJ) (75 atoms): 551 s on 16 vCPUs (AMD EPYC).", "starts for a second search with the learned potential PET-MAD and D3(BJ) (75 atoms): 191 s on 8 vCPUs (AMD EPYC).", "searches for saddles and their ends with a learned potential, and not DFT (75 atoms): 21 s on one shared H100.", "single points on a second search's paths with the learned potential PET-MAD and D3(BJ) (75 atoms): 31 s on 4 vCPUs (AMD EPYC).", "search for the lowest product with the learned potential PET-MAD and D3(BJ) (75 atoms): 225 s on 16 vCPUs (AMD EPYC).", "first guesses at the step's saddles with the learned potential PET-MAD and D3(BJ) (75 atoms): 187 s on 16 vCPUs (AMD EPYC).", "relaxations with a learned potential, and not DFT (75 atoms): 38 s on one shared H100.", "checks of the proposed structures with the learned potential PET-MAD and D3(BJ) (75 atoms): 23 s on 8 vCPUs (AMD EPYC).", "single points of a molecule or a capped cluster in HSE06-D3(BJ), ωB97M-V, r²SCAN+rVV10, in a triple-zeta basis, in PySCF, 5 runs (3 to 26 atoms): 12 to 287 s each on 8 vCPUs (AMD EPYC).", "CCSD(T) of a molecule or a capped cluster in a triple-zeta basis, with MP2 in a quadruple-zeta one, in PySCF, 4 runs (23 to 26 atoms): 551 to 2,059 s each on 16 vCPUs (AMD EPYC).", "CCSD(T) of a molecule or a capped cluster in a triple-zeta basis, with MP2 in a quadruple-zeta one, in PySCF (3 atoms): 6 s on 8 vCPUs (AMD EPYC)."]}